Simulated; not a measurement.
{"formula": "TbCrO4", "space_group": "I4_122", "property": "electronic permittivity and Born charges", "method": {"name": "HSE06 perturbation theory, with the ions held, on the structure from r²SCAN+U (U = 1 eV on Cr), in its magnetic order", "program": "our DFT code", "known_error": "In our tests of HSE06 on 15 magnetic insulators, beside four in which it gave no value or didn't finish, the electronic permittivity was typically 6% from the measured one, and no crystal's mean error was much over 10%, except in two compounds of Eu, whose values were 20 and 51% too high, but no tested crystal had 4f in the core."}, "notes": ["The indices and the reflectance, at normal incidence, hold well below the gap and above the vibrations, and the polarisability is by Clausius and Mossotti's relation. A single permittivity is a mean over directions, and the single index and the reflectance follow from the mean electronic permittivity. The principal indices are listed lowest first, and the birefringence is their spread.", "Tensors have x along a and y in the plane of a and b, and a Born tensor is that of the atom at its site's listed position, with a row for each direction of the field.", "The structure's stability wasn't tested in HSE06.", "The remaining notes are on the crystal's structure and ground state.", "Tb is calculated as trivalent, with its 4f electrons held in the core, so their moment and levels are left out. Its PAW file is pslibrary's, regenerated with an added f projector that was set by agreement with VASP.", "Tb's filled 4f level can really lie above the anions' bands, and narrow the gap greatly.", "r²SCAN+U can choose the wrong magnetic order, or give one to a crystal that really has none.", "With a U, an order of the d orbitals can distort a crystal far more than it really does."], "caution": "Some of these results are doubtful; see the notes after them.", "values": {"electronic_permittivity": 4.07, "refractive_index": 2.02, "principal_refractive_indices": [1.942, 1.942, 2.159], "birefringence": 0.217, "reflectance_below_the_gap": 0.114, "electronic_polarisability_Å3_per_formula_unit": 9.62, "electronic_permittivity_tensor": [[3.77, 0, 0], [0, 3.77, 0], [0, 0, 4.66]], "born_charges_e": [{"site": "Tb", "mean": 4.5, "tensor": [[4.19, -0.18, 0], [-0.18, 4.19, 0], [0, 0, 5.11]]}, {"site": "Cr", "mean": 3.97, "tensor": [[3.37, 0.45, 0], [0.45, 3.37, 0], [0, 0, 5.17]]}, {"site": "O", "mean": -2.12, "tensor": [[-0.83, 0.18, 0.07], [0.1, -2.96, -1.19], [-0.01, -1.15, -2.57]]}]}, "structure": {"cell": {"a": 7.14, "c": 6.255}, "sites": [["Tb", "4a", 0, 0, 0], ["Cr", "4b", 0, 0, 0.5], ["O", "16g", 0.005, 0.6822, 0.9235]], "relaxed_in": "r²SCAN+U (U = 1 eV on Cr)", "starting_structure": "a measured one from the Crystallography Open Database"}, "ground_state": {"method": "r²SCAN+U", "program": "our DFT code", "energy_above_hull_meV_per_atom": 0, "magnetic_order_without_4f_moments": "ferromagnetic"}, "notes_on_the_results": {"notes": ["Where the gap without exact exchange is narrow or closed, as it is here, HSE06's electronic permittivity can be far off.", "The remaining notes are on the crystal's structure and ground state.", "The crystal's structure is within 0.1 Å of space group I4_1/amd.", "The crystal's relaxation began in space group I4_1/amd with 12 atoms in the primitive cell, and didn't keep that symmetry.", "In our tests on oxides of tetravalent or pentavalent Cr, so narrow a gap in r²SCAN with a U was typically a quarter of HSE06's. So it may be several times too narrow, though the only one that we could set against measurement was too wide."]}, "run_times": {"this_property": ["Our DFT code, HSE06 single point (12 atoms, 45 k-points, spin-polarised): 83 s on 16 vCPUs (Intel Xeon).", "Our DFT code, HSE06 DFPT permittivity and Born charges with their ground state (12 atoms, 45 k-points, spin-polarised): 16 min on 32 vCPUs (Intel Xeon).", "Together these used 8.8 vCPU-hours."]}}